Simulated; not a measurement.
{"formula": "Zn4TeSe3", "space_group": "P-43m", "property": "core-level binding energy in X-ray photoemission", "of": {"line": "Se 3d5/2"}, "method": {"name": "HSE06 without the valence electrons' spin–orbit coupling, with a core electron taken out of one atom in a supercell of 32 atoms, and the valence electrons relaxed (ΔSCF)", "program": "dft", "known_error": "In our tests without moments, this calculation in HSE06 put 15 measured lines of elements past Ti too low by 0.4 to 2.8 eV, so only differences between one element's crystals should be set against measurements."}, "notes": ["The hole leaves the supercell charged. The DFT code adds 0.33 eV for its periodic images, with the electrons' permittivity of 6.8 that it gives in r²SCAN.", "Counted from the valence band's top, an energy tells as much of that top as of the atom's charge, and a spectrum that is counted from the Fermi level would lie higher.", "If the valence band's top is mainly of the p states of Te, spin–orbit coupling would raise it, and the energy with it, by tenths of an eV.", "The energies are the calculation's own, with no measured line to set their scale. In the supercell, the DFT code's search for a lower state of the electrons was off. Satellites, vibrations and surfaces are left out.", "The remaining notes are on the crystal's structure and ground state.", "The gap in r²SCAN+rVV10 is typically 20 to 30% too narrow, by our tests.", "With spin–orbit coupling a gap in r²SCAN+rVV10 is usually too narrow, so it needn't be nearer the real one than the gap without."], "structure": {"cell": {"a": 5.754}, "sites": [["Zn", "4e", 0.2591, 0.2591, 0.2591], ["Te", "1a", 0, 0, 0], ["Se", "3c", 0, 0.5, 0.5]], "relaxed_in": "r²SCAN+rVV10", "starting_structure": "an ordered model of a disordered alloy, made by putting other elements into a structure from the Materials Project or the Crystallography Open Database and relaxing it with the learned potential PET-OMat"}, "values": {"binding_energy_from_the_valence_band_top_eV": 52.78, "counted_from": "the valence band's top"}, "ground_state": {"method": "r²SCAN+rVV10", "program": "dft", "energy_above_hull_meV_per_atom": 20, "magnetic_order": "none"}, "notes_on_the_results": {"notes": ["The same calculation in plain r²SCAN gives 54.10 eV. Part of that difference is the core's own, and alike in all of the element's crystals."]}, "run_times": {"this_property": ["HSE06 single point (8 atoms, 108 k-points): 21 s on 16 vCPUs (AMD EPYC).", "r²SCAN DFPT permittivity and Born charges with their ground state (8 atoms, 5×5×5 k-mesh, 7×7×7 k-mesh for the density and further k-points of its own for the field's response): 69 s on 4 vCPUs (AMD EPYC).", "pydefect, image-charge correction: 3 s on 4 vCPUs (AMD EPYC).", "HSE06 ΔSCF core-level binding energy from a ground state and a spin-polarised core-hole run (32 atoms, 3×3×3 k-mesh): 12 min on 32 vCPUs (AMD EPYC).", "r²SCAN+rVV10 single point (8 atoms, 108 k-points): 7 s on 4 vCPUs (AMD EPYC).", "r²SCAN single point (8 atoms, 108 k-points): 8 s on 4 vCPUs (AMD EPYC).", "r²SCAN ΔSCF core-level binding energy from a ground state and a spin-polarised core-hole run (32 atoms, 3×3×3 k-mesh): 59 s on 16 vCPUs (AMD EPYC).", "Together these used 6.8 vCPU-hours."]}}